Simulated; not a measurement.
{"formula": "Ac2BiHO", "space_group": "I-4m2", "property": "band gap", "method": {"name": "HSE06, without phonons or spin–orbit coupling, but for the values that name the coupling", "program": "dft", "known_error": "In our tests on 27 semiconductors to which it gave under 1 eV, HSE06 missed the measured gap by 0.2 eV on average."}, "notes": ["The change that spin–orbit coupling makes to the gap is from HSE06 made self-consistent with it.", "In our tests on 16 gaps under 4 eV, HSE06 with the coupling was 0.2 eV narrower than measured on average, and it can be 1 eV narrower in an ionic crystal.", "Coordinates of k are in the reciprocal axes of the conventional cell."], "caution": "Some of these results are doubtful; see the notes after them.", "structure": {"cell": {"a": 4.264, "c": 13.431}, "sites": [["Ac", "4e", 0, 0, 0.3515], ["Bi", "2a", 0, 0, 0], ["O", "2c", 0, 0.5, 0.25], ["H", "2d", 0, 0.5, 0.75]], "relaxed_in": "r²SCAN", "starting_structure": "a calculated one from the Alexandria database"}, "values": {"band_gap_eV": 0.18, "gap_type": "direct", "valence_top_at": "zone-boundary point k = (0, 0, 1)", "conduction_bottom_at": "zone-boundary point k = (0, 0, 1)", "least_direct_gap_eV": 0.18, "band_gap_with_spin_orbit_eV": 0.0}, "ground_state": {"method": "r²SCAN", "program": "dft", "energy_above_hull_meV_per_atom": 1, "band_gap_eV": 0.0, "band_gap_with_spin_orbit_eV": 0.0, "magnetic_order": "none"}, "notes_on_the_results": {"notes": ["With the coupling, any gap is under 0.05 eV.", "The remaining notes are on the crystal's structure and ground state.", "The ground state's bands, in r²SCAN, touch or overlap only slightly, and that functional can close a real gap.", "Spin–orbit coupling takes the ground state's density of states at the Fermi level from 0.03 to 0.07 per eV per atom."]}, "run_times": {"this_property": ["HSE06 single point with band energies, 4 runs (5 atoms, 147 k-points): from 18 s to 23 s (both of those: bands at 3 k-points) on 16 vCPUs (AMD EPYC), summing to 85 s.", "HSE06+SOC single point with band energies (5 atoms, 147 k-points, bands at 1 k-point): 97 min on 32 vCPUs (Intel Xeon).", "Together these used 52 vCPU-hours."]}}